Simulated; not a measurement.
{"material": "amorphous SiO₂/largely crystalline HfO₂ with an oxide layer of 50% Nd and 50% P", "family": "dipole layers between amorphous silica and largely crystalline hafnia", "design": {"dopant": "Nd", "codopant": "P", "share": 50}, "added_cations_1e14_per_cm2": {"Nd": 3.63, "P": 3.63}, "method": "Learned potentials made this structure. NEP89 quenched the two films, and PET-MAD relaxed them, and then, with every mass set to 25 u, melted the middle of the stack at 5000 K, held it at 3200 K for 4.5 ps, cooled it to 1400 K in 9 ps and then to 100 K, and relaxed it. r²SCAN in our DFT code at 500 eV (PAW, Γ point, dipole correction) then relaxed it for up to 12 steps, towards 0.12 eV/Å. Atoms tagged 0 stayed where the potentials put them, and those tagged 2 moved as one body. The undoped stacks' and crystalline oxides' values were calculated beforehand in our DFT code, with the same PAW files. A threshold shift is the vacuum step of a blank, which is the same stack with a layer of HfO₂, less this stack's. The learned potential is poor for open 4f shells, so it melted La in place of Nd, and only the DFT relaxation tells the two apart. There Nd is trivalent, with its 4f electrons held in the core, so their levels are left out of the gap. In trials with P alone, no chain of bonds joined the silica to the hafnia in 3 of 16 cells. The shift of such a cell is that of two separate faces with the oxide between them, and not of a bonded gate stack.", "check_against_measurements": "This method missed its check: for six elements, differences between mean shifts were 0.32 V off, where 0.25 was allowed and predicting no change gives 0.44. That supports a large change's direction, and not its size. The other quantities are unchecked. No measured shift was compared for Nd. No measured shift was compared for P.", "limits": "There is no silicon channel, gate metal or fixed charge, and the layer was put at the interface by hand. The potentials have no explicit long-range electrostatics. PET-MAD's energies favour large dipoles more than r²SCAN's do, so it probably exaggerates differences between layers. The slab's free faces can set its gap. The melt's height is fixed by an assumed volume for each oxide, which the added thickness mostly repeats.", "note": "This is one small glass. Its step scatters from glass to glass by 0.6 to 1.2 V, depending on the layer, so only the mean of many is a prediction. A state's shares are as our DFT code divides it among the atoms, and another division would give other shares.", "caution": "Some of these results are doubtful; see the notes after them.", "zero_of_the_shifts": "The blank only adds HfO₂ to HfO₂, which should shift nothing, yet its vacuum step lies 0.26 ± 0.05 V from that of the stack with no layer, for an unknown cause. So the zero of these shifts is unsure by about that much, and those from the blank were mostly more negative than the measured ones.", "threshold_shift_of_all_cells_V": {"mean": -0.519, "standard_error": 0.081, "cells": 128, "mean_from_the_stack_with_no_layer": -0.254}, "r2SCAN": {"vacuum_step_hafnia_less_silica_eV": -1.399, "slab_gap_eV": 4.381, "highest_filled_state_shares": {"O": 0.94, "Si": 0.02, "Hf": 0.03, "P": 0.0, "Nd": 0.01}, "lowest_empty_state_shares": {"O": 0.37, "Si": 0.0, "Hf": 0.62, "P": 0.0, "Nd": 0.0}, "threshold_shift_V": -0.377, "largest_force_left_eV_per_angstrom": 0.154, "dopants": {"Nd": {"effective_coordination_number": 4.66, "oxygen_bond_angstrom": 2.32, "share_of_its_oxygens_on_Si": 0.45, "share_of_its_oxygens_on_Hf": 0.3}, "P": {"effective_coordination_number": 3.93, "oxygen_bond_angstrom": 1.533, "share_of_its_oxygens_on_Si": 0.38, "share_of_its_oxygens_on_Hf": 0.25}}, "Si_O_Si_bridges": 40, "oxygens_on_one_Si": 16, "O_O_bonds": 0}, "structure_from_the_learned_potentials": {"cell_angstrom": [10.5, 10.5, 30.0], "elements": "O O Si O Si Si Si O O O O Si O O O O O O O Si O Si O Si O Si Si O O Si O Si O O O O O Si O O Si O Si Si O O Si O O O O Si Si O O O Si O Si O O O O O O O O Si O Si Si O O O O O Hf O O Hf Hf Hf O O Hf O O O O O Hf O O Hf Hf Hf Hf O O O O O Hf O Hf O O O Hf O O O O O O O Hf Hf Hf Hf Hf O Hf Hf O O O O O O Hf O O Hf O O O Hf O O Hf O O O P O P O O O Nd O Nd O O Nd P O O O O O P O O O O Nd", "tags": "101011100100100101101010100100100100001110111010000001001110011101100010112121111111211222211212121111211221211222221111112121111111211112211111111111111111111111111111", "positions_angstrom": [[3.596, 1.292, 9.822], [4.858, 1.587, 7.476], [4.939, 6.799, 9.394], [4.294, 5.002, 6.554], [0.501, 3.701, 11.102], [3.989, 1.549, 11.383], [8.05, 7.506, 16.819], [9.667, 4.363, 5.959], [8.791, 8.791, 8.102], [10.271, 3.071, 9.846], [9.619, 6.216, 7.622], [8.195, 3.984, 6.579], [4.241, 5.566, 10.308], [8.882, 0.385, 5.007], [7.023, 5.058, 6.223], [2.514, 1.321, 12.151], [2.601, 3.229, 5.743], [1.98, 9.424, 15.316], [0.522, 2.819, 12.49], [2.325, 1.642, 5.843], [9.058, 5.261, 14.749], [7.65, 1.052, 5.853], [4.94, 0.35, 11.88], [9.894, 7.629, 8.358], [7.278, 8.74, 15.983], [5.708, 5.776, 6.811], [1.197, 8.036, 6.082], [1.807, 6.443, 10.274], [0.794, 8.129, 7.68], [0.125, 5.529, 6.528], [5.576, 7.728, 10.524], [8.999, 10.402, 8.108], [2.305, 1.253, 7.447], [2.972, 1.36, 16.643], [0.942, 1.291, 5.101], [7.701, 0.554, 7.405], [5.988, 5.991, 8.399], [3.509, 1.893, 8.353], [7.336, 3.51, 15.877], [10.302, 5.158, 11.41], [2.788, 5.327, 10.951], [0.524, 9.231, 5.23], [10.248, 5.927, 15.63], [1.778, 6.745, 13.372], [2.066, 3.907, 10.738], [8.339, 3.732, 8.176], [3.108, 2.44, 15.419], [3.242, 3.494, 8.363], [4.696, 9.592, 6.919], [5.389, 7.23, 6.149], [7.774, 2.646, 5.8], [4.857, 0.524, 6.218], [4.173, 8.086, 6.827], [7.666, 2.941, 10.505], [3.883, 7.493, 8.321], [3.593, 0.827, 5.234], [8.751, 2.625, 9.406], [7.916, 8.198, 18.274], [7.519, 5.007, 15.221], [1.544, 5.079, 7.188], [6.196, 0.616, 5.32], [6.316, 5.359, 14.217], [4.571, 3.001, 11.654], [9.926, 7.447, 9.975], [0.556, 6.672, 5.462], [9.034, 0.965, 9.349], [4.517, 2.319, 14.64], [10.387, 0.167, 5.587], [2.803, 8.039, 5.966], [2.924, 4.26, 6.958], [0.361, 6.639, 10.988], [10.269, 0.291, 7.198], [5.031, 2.874, 21.619], [8.454, 0.857, 22.225], [6.062, 4.583, 23.169], [4.924, 9.517, 18.2], [1.788, 6.329, 24.146], [4.999, 6.316, 21.693], [2.671, 5.616, 12.59], [1.312, 6.226, 20.368], [7.043, 2.756, 17.847], [3.427, 7.923, 18.383], [10.009, 2.506, 16.24], [8.477, 8.217, 22.161], [9.473, 1.08, 23.924], [8.374, 1.144, 18.379], [0.554, 1.253, 20.616], [6.061, 1.082, 23.176], [8.259, 2.83, 24.27], [3.117, 8.081, 24.107], [6.95, 6.335, 22.551], [8.098, 2.726, 20.701], [9.236, 9.998, 15.244], [1.788, 9.826, 24.149], [4.042, 8.079, 22.258], [6.951, 2.831, 22.551], [1.799, 2.901, 20.25], [8.257, 6.325, 24.266], [7.566, 6.448, 20.612], [3.37, 2.849, 18.906], [0.537, 8.025, 20.96], [5.217, 3.691, 17.296], [9.475, 4.581, 23.911], [6.63, 1.052, 16.606], [3.835, 0.88, 18.462], [3.113, 1.078, 24.097], [0.036, 2.822, 23.208], [3.088, 0.875, 20.366], [6.951, 9.832, 22.554], [8.426, 4.663, 22.197], [2.498, 6.344, 22.279], [8.256, 9.826, 24.277], [0.035, 6.328, 23.21], [0.035, 9.826, 23.219], [6.06, 8.082, 23.178], [0.748, 4.576, 24.984], [4.04, 4.617, 22.322], [4.058, 1.065, 22.259], [6.828, 10.186, 18.211], [8.623, 4.74, 20.146], [6.432, 1.875, 14.721], [0.4, 4.346, 20.576], [9.473, 8.081, 23.919], [9.026, 8.053, 20.172], [3.115, 4.582, 24.096], [3.17, 8.208, 20.364], [1.874, 6.734, 18.565], [2.5, 9.841, 22.283], [5.774, 1.376, 18.932], [6.678, 4.248, 19.326], [4.696, 4.427, 19.084], [5.016, 9.835, 21.744], [0.748, 1.081, 24.993], [9.051, 0.943, 20.262], [10.063, 9.736, 19.49], [7.012, 10.492, 14.116], [9.822, 6.315, 19.518], [1.787, 2.828, 24.144], [0.746, 8.075, 24.991], [4.533, 6.2, 18.198], [1.492, 9.793, 20.367], [8.965, 3.808, 18.159], [7.525, 9.877, 20.291], [2.559, 2.827, 22.235], [7.98, 9.409, 14.661], [4.479, 9.49, 14.61], [1.272, 1.534, 13.032], [3.022, 7.74, 13.784], [2.237, 9.834, 18.414], [3.067, 4.752, 20.427], [0.584, 0.37, 16.368], [9.601, 7.252, 16.349], [4.46, 5.411, 15.851], [7.282, 6.097, 16.509], [1.048, 6.272, 14.735], [5.685, 8.942, 12.504], [10.277, 3.48, 17.355], [7.248, 2.835, 13.311], [0.224, 4.873, 16.791], [0.378, 0.39, 13.205], [0.808, 2.889, 18.297], [7.961, 8.34, 13.601], [3.272, 8.717, 15.04], [3.577, 7.743, 16.212], [1.821, 1.925, 14.47], [0.675, 7.405, 12.395], [2.812, 3.97, 15.749], [6.439, 4.197, 11.795]]}, "structure_after_r2SCAN": {"cell_angstrom": [10.5, 10.5, 30.0], "elements": "O O Si O Si Si Si O O O O Si O O O O O O O Si O Si O Si O Si Si O O Si O Si O O O O O Si O O Si O Si Si O O Si O O O O Si Si O O O Si O Si O O O O O O O O Si O Si Si O O O O O Hf O O Hf Hf Hf O O Hf O O O O O Hf O O Hf Hf Hf Hf O O O O O Hf O Hf O O O Hf O O O O O O O Hf Hf Hf Hf Hf O Hf Hf O O O O O O Hf O O Hf O O O Hf O O Hf O O O P O P O O O Nd O Nd O O Nd P O O O O O P O O O O Nd", "tags": "101011100100100101101010100100100100001110111010000001001110011101100010112121111111211222211212121111211221211222221111112121111111211112211111111111111111111111111111", "positions_angstrom": [[3.599, 1.309, 9.826], [4.858, 1.587, 7.476], [4.945, 6.804, 9.385], [4.294, 5.002, 6.554], [0.437, 3.78, 11.032], [3.952, 1.632, 11.386], [8.074, 7.483, 16.73], [9.667, 4.363, 5.959], [8.791, 8.791, 8.102], [10.112, 3.063, 9.907], [9.619, 6.216, 7.622], [8.195, 3.984, 6.579], [4.25, 5.593, 10.315], [8.882, 0.385, 5.007], [7.023, 5.058, 6.223], [2.439, 1.321, 12.084], [2.601, 3.229, 5.743], [2.487, 9.738, 14.888], [0.51, 2.932, 12.439], [2.325, 1.642, 5.843], [9.074, 5.182, 14.743], [7.65, 1.052, 5.853], [5.016, 0.563, 11.907], [9.894, 7.629, 8.358], [7.404, 8.492, 15.606], [5.708, 5.776, 6.811], [1.197, 8.036, 6.082], [1.835, 6.476, 10.247], [0.794, 8.129, 7.68], [0.125, 5.529, 6.528], [5.633, 7.758, 10.46], [8.999, 10.402, 8.108], [2.305, 1.253, 7.447], [2.956, 1.611, 16.559], [0.942, 1.291, 5.101], [7.701, 0.554, 7.405], [5.988, 5.991, 8.399], [3.509, 1.893, 8.353], [7.326, 3.469, 15.828], [10.279, 5.24, 11.355], [2.774, 5.298, 10.897], [0.524, 9.231, 5.23], [10.269, 5.822, 15.643], [1.789, 6.635, 13.373], [1.973, 3.937, 10.565], [8.339, 3.732, 8.176], [3.274, 2.645, 15.328], [3.242, 3.494, 8.363], [4.696, 9.592, 6.919], [5.389, 7.23, 6.149], [7.774, 2.646, 5.8], [4.857, 0.524, 6.218], [4.173, 8.086, 6.827], [7.44, 2.898, 10.406], [3.883, 7.493, 8.321], [3.593, 0.827, 5.234], [8.625, 2.604, 9.411], [7.864, 8.33, 18.102], [7.53, 4.959, 15.184], [1.544, 5.079, 7.188], [6.196, 0.616, 5.32], [6.345, 5.348, 14.171], [4.359, 3.147, 11.664], [9.955, 7.516, 9.978], [0.556, 6.672, 5.462], [8.976, 0.939, 9.373], [4.628, 2.206, 14.58], [10.387, 0.167, 5.587], [2.803, 8.039, 5.966], [2.924, 4.26, 6.958], [0.407, 6.707, 10.981], [10.269, 0.291, 7.198], [4.947, 3.048, 21.543], [8.352, 1.018, 22.179], [5.97, 4.755, 23.109], [4.838, 9.677, 18.203], [1.695, 6.501, 24.086], [4.914, 6.492, 21.635], [2.583, 5.488, 12.53], [1.25, 6.385, 20.272], [6.968, 2.861, 17.813], [3.357, 8.104, 18.316], [9.966, 2.391, 16.25], [8.396, 8.368, 22.1], [9.38, 1.252, 23.863], [8.236, 1.3, 18.44], [0.496, 1.393, 20.664], [5.968, 1.254, 23.116], [8.166, 3.002, 24.21], [3.025, 8.253, 24.047], [6.858, 6.507, 22.49], [8.039, 2.896, 20.699], [9.48, 9.674, 15.124], [1.695, 9.998, 24.089], [3.948, 8.253, 22.202], [6.859, 3.004, 22.491], [1.728, 3.047, 20.201], [8.164, 6.497, 24.206], [7.481, 6.61, 20.542], [3.293, 3.019, 18.851], [0.461, 8.167, 20.886], [5.195, 3.853, 17.247], [9.382, 4.753, 23.85], [6.623, 1.04, 16.589], [3.726, 1.044, 18.386], [3.021, 1.25, 24.036], [-0.056, 2.995, 23.147], [3.0, 1.034, 20.298], [6.859, 10.004, 22.494], [8.335, 4.85, 22.136], [2.413, 6.512, 22.221], [8.164, 9.998, 24.216], [-0.057, 6.5, 23.15], [-0.058, 9.998, 23.159], [5.968, 8.254, 23.117], [0.655, 4.748, 24.923], [3.946, 4.795, 22.265], [3.966, 1.236, 22.199], [6.736, 10.322, 18.282], [8.545, 4.89, 20.081], [6.54, 1.8, 14.679], [0.332, 4.496, 20.492], [9.38, 8.253, 23.859], [8.955, 8.191, 20.11], [3.023, 4.754, 24.035], [3.093, 8.357, 20.293], [1.793, 6.917, 18.47], [2.414, 9.999, 22.221], [5.657, 1.539, 18.879], [6.633, 4.381, 19.27], [4.638, 4.575, 19.023], [4.926, 10.008, 21.684], [0.655, 1.253, 24.932], [9.012, 1.104, 20.255], [9.965, 9.902, 19.5], [7.306, 10.49, 14.058], [9.745, 6.461, 19.446], [1.694, 3.0, 24.084], [0.654, 8.247, 24.931], [4.476, 6.363, 18.165], [1.411, 9.954, 20.295], [8.919, 3.869, 18.081], [7.433, 10.001, 20.274], [2.485, 2.997, 22.188], [8.191, 9.276, 14.455], [4.876, 9.068, 14.188], [1.315, 1.739, 13.027], [3.076, 7.51, 13.839], [2.164, 9.982, 18.322], [2.991, 4.922, 20.362], [0.761, 0.458, 15.808], [9.632, 7.108, 16.414], [4.645, 5.706, 15.861], [7.268, 6.052, 16.482], [1.019, 6.203, 14.715], [6.079, 9.18, 12.177], [10.225, 3.397, 17.342], [7.298, 2.842, 13.282], [0.306, 4.722, 16.729], [0.394, 0.647, 13.439], [0.693, 2.82, 18.346], [8.16, 8.406, 13.219], [3.548, 8.692, 14.788], [3.715, 7.962, 16.151], [1.936, 2.236, 14.372], [0.752, 7.424, 12.404], [3.102, 4.212, 15.502], [6.331, 4.13, 11.843]]}, "notes_on_the_results": {"known_limit": "Where our DFT code holds a lanthanide's 4f shell in the core, it uses pslibrary's PAW files with an added f projector. That projector was set by agreement with VASP, so a repeat in VASP isn't wholly independent. "}, "run_times": ["melt and quench of 2 cells with the learned potential PET-MAD, 64 runs (168 atoms): 2,090 to 5,038 s each on 4 vCPUs (AMD EPYC, Intel Xeon).", "r²SCAN relaxation in our DFT code, 128 runs (168 atoms): 156 to 801 s each on 16 vCPUs (AMD EPYC, Intel Xeon).", "HSE06 single point in our DFT code, 4 runs (168 atoms): 459 to 855 s each on 16 vCPUs (AMD EPYC, Intel Xeon)."]}